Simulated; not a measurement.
{"formula": "NaTaVO5", "space_group": "C2/c", "property": "refractive index and optical absorption", "method": {"name": "r²SCAN+U by independent particles, moved to HSE06's gap, without excitons, local fields, phonons or spin–orbit coupling", "program": "dft", "known_error": "We have no test on magnets, and in our tests on 54 other crystals with direct gaps over 1.2 eV, it missed the refractive index measured below the gap by 3% on average."}, "notes": ["HSE06 can hold up moments and open a false gap in a compound that is really a metal, as many with one d electron or a mixed valence are.", "The onsets share the error of HSE06's gap. In our tests on seven magnetic oxides of Ti or V, HSE06's gap was 0.9 to 2.2 eV wider than the measured one.", "The remaining notes are on the crystal's structure and ground state.", "r²SCAN+U can choose the wrong magnetic order, or give one to a crystal that really has none.", "A U can give moments to a compound with one d electron that really has none, as it does the metal SrVO₃, and VO₂, whose ions really pair."], "caution": "Some of these results are doubtful; see the notes after them.", "values": {"refractive_index_at_long_wavelengths": 2.06, "electronic_permittivity": 4.23, "refractive_index_at_589_nm": 2.18, "refractive_index_at_589_nm_by_polarisation": {"at 29° from a": 2.12, "at 52° from c": 2.16, "along b": 2.26}, "birefringence_at_long_wavelengths": 0.097, "birefringence_at_589_nm": 0.137, "abbe_number": null, "onset_of_direct_absorption_at_1_per_μm_eV": 2.43, "onset_above_band_gap_eV": 0.14, "onset_of_direct_absorption_at_10_per_μm_eV": 2.52, "direct_absorption_at_589_nm_per_μm": 0, "efficiency_of_an_ideal_solar_cell_0.5_μm_thick_by_direct_absorption_percent": 12.0}, "structure": {"cell": {"a": 6.742, "b": 9.106, "c": 7.418, "beta": 112.99}, "sites": [["Na", "4e", 0, 0.3246, 0.25], ["Ta", "4a", 0, 0, 0], ["V", "4e", 0, 0.6767, 0.25], ["O", "4e", 0, 0.0672, 0.25], ["O", "8f", 0.0902, 0.2008, 0.6089], ["O", "8f", 0.1904, 0.4456, 0.9154]], "relaxed_in": "r²SCAN+U (U = 1 eV on V)", "starting_structure": "a calculated one from the Alexandria database"}, "ground_state": {"method": "r²SCAN+U", "program": "dft", "energy_above_hull_meV_per_atom": 62, "magnetic_order": "antiferromagnetic"}, "notes_on_the_results": {"notes": ["Every transition is moved up by 1.42 eV, which makes the least direct gap 2.42 eV, as in HSE06. The band gap in HSE06 is 2.29 eV, and without phonons nothing is absorbed between the two.", "The transition across r²SCAN+U's least direct gap, at Γ, is forbidden or nearly so: its Kane energy 2|p|²/m is under 0.01 eV. No transition at that point up to 3.0 eV higher has a mean Kane energy of 1 eV.", "The polarisations' onsets lie close together: their spread, from where one reaches 1 per μm to where all do, is 0.05 eV.", "Up to 9 eV, the mean ε₂, smoothed by 0.1 eV, has 6 peaks, of which the lowest in energy and the most prominent are 1.5 at 2.6 eV, 0.82 at 4.4 eV, 5.9 at 6.3 eV and 5.4 at 8.1 eV.", "The mean index rises by 0.1891 from 656 to 486 nm, for an Abbe number of 6.3, which doesn't count, since the crystal absorbs at or near those wavelengths.", "Sunlight (AM1.5G) offers 9.1 mA/cm² above the band gap of 2.29 eV, of which a film 500 nm thick on a mirror, with no reflection at its front, absorbs 6.6 by direct transitions. With only the radiative loss of a perfect absorber with that gap, a film's efficiency would be 12.0%. That is as uncertain as the absorption near the edge.", "The shift exceeds the gap that it corrects, so the strength of the absorption near the edge is uncertain. Where that absorption is strong, the index is uncertain too, even at long wavelengths. In a magnet one shift for all transitions is crude, and those within an ion's own shell, which colour many such crystals, are missing."]}, "run_times": {"this_property": ["HSE06 single point with band energies (16 atoms, 45 k-points, bands at 5 k-points, spin-polarised): 80 s on 16 vCPUs (Intel Xeon).", "r²SCAN+U single point with independent-particle optics (16 atoms, 192 k-points, 96-point k-mesh for the optics, 132 bands, k·p interpolation between the k-points, spin-polarised): 1.7 min on 16 vCPUs (Intel Xeon).", "r²SCAN+U single point with independent-particle optics (16 atoms, 192 k-points, 1 k-point for the optics, 41 empty bands, spin-polarised): 4.9 min on 16 vCPUs (Intel Xeon).", "Together these used 2.1 vCPU-hours."]}}